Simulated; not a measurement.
{"formula": "Y4Ru3", "space_group": "I-43m", "property": "Mössbauer parameters", "of": {"nucleus": "99Ru"}, "method": {"name": "r²SCAN", "program": "dft", "known_error": "In our tests its isomer shifts missed 11 measured ones by 0.06 mm/s on average, of a range of 1.9."}, "notes": ["The parameters are for atoms at rest. Velocities are for the γ ray of 89.4 keV. The coupling is eQVzz, for the excited level's tabulated quadrupole moment Q of +231 mb (Stone, IAEA, INDC(NDS)-0833, 2021).", "The isomer shift is against Ru metal, from the density at the nucleus by a straight line that is fitted to the measured shifts of 11 sites. Four of those are complex ions, which we calculated in salts of our own choice. We haven't compared this nucleus's calculated couplings with measured ones."], "caution": "The crystal's structure or ground state is in some doubt; see the notes after the results.", "structure": {"cell": {"a": 6.73}, "sites": [["Y", "8c", 0.2082, 0.2082, 0.2082], ["Ru", "6b", 0, 0.5, 0.5]], "relaxed_in": "r²SCAN", "starting_structure": "a guess, made by putting other elements into another crystal's structure, and relaxing or resizing it with learned potentials"}, "values": {"sites": {"Ru": {"isomer_shift_mm_per_s": -0.08, "quadrupole_coupling_mm_per_s": 0.69, "Vzz_1e21_V_per_m2": 8.93, "asymmetry": 0, "Vzz_axis": "along ⟨100⟩"}}}, "ground_state": {"method": "r²SCAN", "program": "dft", "energy_above_hull_meV_per_atom": 1, "magnetic_order": "none"}, "notes_on_the_results": {"notes": ["By Löwdin's projections, Ru's d orbitals hold 7.61 electrons, and dxy + dx²−y² − (dxz + dyz)/2 − dz² is −0.15, with z along the axis of Vzz. These counts move charge from anions to cations, so they compare only between sites with like neighbours, and to about 0.03 electron. A positive imbalance makes Vzz more positive, but uneven p orbitals, which aren't counted, often outweigh it.", "The remaining notes are on the crystal's structure and ground state.", "Learned potentials relaxed some other structures of this formula and put them higher, and DFT didn't calculate them, so one may still be lower."]}, "run_times": {"this_property": ["r²SCAN single point with electric field gradients, 2 runs (7 atoms): 17 s (11×11×11 k-mesh) and 26 s (14×14×14 k-mesh) on 4 vCPUs (AMD EPYC).", "r²SCAN single point (7 atoms, 9×9×9 k-mesh): 13 s on 4 vCPUs (AMD EPYC).", "Together these used 3.7 vCPU-minutes."]}}